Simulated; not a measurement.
{"formula": "Ag6SbAsS6", "space_group": "R3", "property": "relaxed structure and formation energy", "method": {"name": "r²SCAN", "program": "dft", "known_error": "On compounds other than oxides and halides in our tests, it missed measured formation enthalpies by 0.06 eV per atom and volumes by 1.6% on average. Its competing phases and elements may have used any of our builds. Put on one zero, their energies agreed within 0.13 meV per atom in nine of ten, but about one magnetic run in fifty ended in another state."}, "notes": ["The values with spin–orbit coupling rest on a further run, with no atom moved. All the others leave it out.", "The hull is built from a list of measured and predicted phases of these elements, in the same method. Most of those were relaxed by a learned potential and then loosely by DFT, which in a few left the potential's cell as it was.", "In our tests the cohesive energies of 22 transition metals missed by 0.4 eV per atom on average, and a compound carries its elements' errors in proportion.", "A label such as Ag1 counts that element's sites, in the structure's order.", "Our list of phases has no other structure of this formula, so none was compared.", "The relaxed crystal is itself among the listed phases, one from the Materials Project.", "r²SCAN puts Cu's and Ag's filled d levels too high, so such a compound's gap is typically 0.6 to 1.1 eV too narrow, and can close."], "values": {"formation_energy_eV_per_atom": -0.187, "energy_above_hull_meV_per_atom": 7, "cohesive_energy_eV_per_atom": 3.07, "band_gap_eV": 1.25, "gap_is_direct": false, "least_direct_gap_eV": 1.87, "density_g_per_cm3": 5.51, "volume_Å3_per_atom": 22.3, "magnetic_order": "none", "formation_energy_with_spin_orbit_eV_per_atom": -0.184, "band_gap_with_spin_orbit_eV": 1.24, "least_direct_gap_with_spin_orbit_eV": 1.78, "dimensions_of_bonding": 3, "is_polar": true, "nearest_neighbours_Å": {"As–S": 2.29, "Ag–S": 2.44, "Sb–S": 2.47}, "neighbours": {"Ag1": "4 S (2 at 2.44 to 2.45, 1 at 2.76 and 1 at 3.29 Å, the nearest two 163° apart) and 1 Ag at 3.18 Å [AgS₄, with angles of 84 to 163°; 1 more S at 3.60 Å]", "Ag2": "3 S (2 at 2.45 and 1 at 2.76 Å, the nearest two 160° apart), 3 Ag (1 at 3.18 and 2 at 3.27 Å) and 1 As at 3.53 Å [AgS₃As, with angles of 84 to 160°; 1 more S at 3.42 Å]", "Sb": "3 S at 2.47 Å [SbS₃ trigonal pyramid]", "As": "3 S at 2.29 Å and 6 Ag (3 at 3.53 and 3 at 3.60 Å)", "S1": "1 As at 2.29 Å and 3 Ag (1 at 2.44, 1 at 2.45 and 1 at 2.76 Å)", "S2": "4 Ag (2 at 2.45, 1 at 2.76 and 1 at 3.29 Å) and 1 Sb at 2.47 Å"}, "shortest_distances_of_other_pairs_Å": {"Ag–Sb": 3.66}, "lowest_mixture_of_other_formulas": [{"formula": "Ag3AsS3", "space_group": "C2/c", "share_of_atoms": 0.5, "formation_energy_eV_per_atom": -0.17, "structure_is_from": "the Materials Project"}, {"formula": "Ag3SbS3", "space_group": "P2_1/c", "share_of_atoms": 0.5, "formation_energy_eV_per_atom": -0.218, "structure_is_from": "the Materials Project"}], "energy_above_that_mixture_meV_per_atom": 7}, "structure": {"cell": {"a": 10.862, "c": 9.166}, "sites": [["Ag", "9b", 0.027, 0.6111, 0], ["Ag", "9b", 0.0453, 0.4046, 0.4709], ["Sb", "3a", 0, 0, 0.1154], ["As", "3a", 0, 0, 0.6011], ["S", "9b", 0.2137, 0.1028, 0.4823], ["S", "9b", 0.2098, 0.7704, 0.648]], "relaxed_in": "r²SCAN", "before_relaxation": {"source": "a calculated one from the Materials Project", "space_group": "R3", "cell": {"a": 10.975, "c": 9.306}, "sites": [["Ag", "9b", 0.0322, 0.6133, 0], ["Ag", "9b", 0.0378, 0.4195, 0.4975], ["Sb", "3a", 0, 0, 0.1262], ["As", "3a", 0, 0, 0.6078], ["S", "9b", 0.2139, 0.104, 0.4883], ["S", "9b", 0.2147, 0.7732, 0.6548]]}}, "notes_on_the_results": {"notes": ["DFT reaches this structure both by itself and after a learned potential has taken the relaxation's first steps. No distortion of lower symmetry was looked for, except any that an order of spins or orbitals brings, so the crystal may be unstable against one.", "Through its 4 S, Ag1 shares edges with 2 Ag, and corners with 6 Ag (Ag–S–Ag 65 to 128°), 2 Sb and 2 As. Through its 3 S, Ag2 shares corners with 8 Ag (Ag–S–Ag 65 to 128°), 2 Sb and 1 As. Through its 3 S, Sb shares corners with 12 Ag. Through its 3 S, As shares corners with 9 Ag.", "The formation energy is relative to fcc Ag, rhombohedral Sb, black As (not its usual form) and orthorhombic S₈.", "No moments survive from a start with parallel spins.", "The band gap is indirect, from Γ to the zone-boundary point k = (0.5, 0.5, 0). The least direct gap lies at a point near k = (0.2, −0.03, 0.01). Here k is in the reciprocal axes of the conventional cell."]}, "run_times": {"relaxation_and_ground_state": ["The learned potential PET-MAD, first guess at the structure, which DFT may not use (14 atoms): 42 s on 4 vCPUs (Intel Xeon).", "r²SCAN single point, 4 runs (14 atoms): from 11 s (3×3×3 k-mesh) to 32 s (54 k-points, spin-polarised) on 4 vCPUs (AMD EPYC), summing to 90 s.", "r²SCAN relaxation (14 atoms, 54 k-points, 6 steps): 14 s on 16 vCPUs (AMD EPYC).", "r²SCAN relaxation (14 atoms, 3×3×3 k-mesh, 5 steps): 14 s on 4 vCPUs (AMD EPYC).", "r²SCAN single point with band energies (14 atoms, 54 k-points, bands at 46 k-points): 12 s on 16 vCPUs (AMD EPYC).", "r²SCAN single point with band energies, 3 runs (14 atoms, 54 k-points): from 20 s (bands at 15 k-points) to 27 s (bands at 18 k-points) on 4 vCPUs (AMD EPYC), summing to 69 s.", "r²SCAN+SOC single point with band energies (14 atoms, 3×3×3 k-mesh, bands at 11 k-points): 18 s on 16 vCPUs (AMD EPYC).", "Together these used 26 vCPU-minutes."]}}